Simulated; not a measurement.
{"formula": "Sr2TiMoO6", "space_group": "Pmmm", "property": "plasma frequency and Fermi velocity", "method": {"name": "r²SCAN+U (U = 1.4 eV on Ti and 2.7 eV on Mo)", "program": "The DFT code and BoltzTraP2 26.3.1", "known_error": "In our tests on 28 metals, its plasma frequencies missed the measured ones by 13% in the median and were mostly too high, most of all in the magnets Fe and FeSn, at 1.7 and 2.6 times the measured."}, "notes": ["BoltzTraP2 interpolated the bands from 351 irreducible k-points. The sums over the Fermi surface are at 300 K, without spin–orbit coupling. The plasma frequency is Drude's, unscreened. All electrons are taken to have one mean free path λ, which isn't calculated. Correlations that make electrons heavier are left out.", "These figures depend on the U, and this method can leave a real Mott insulator metallic.", "These are the figures of the magnetic order that is given, and can change much with that order.", "The remaining notes are on the crystal's structure and ground state.", "r²SCAN+U can choose the wrong magnetic order, or give one to a crystal that really has none.", "With a U, an order of the d orbitals can distort a crystal far more than it really does."], "caution": "Some of these results are doubtful; see the notes after them.", "structure": {"cell": {"a": 3.909, "b": 3.989, "c": 7.965}, "sites": [["Sr", "2q", 0, 0, 0.2404], ["Ti", "1f", 0.5, 0.5, 0], ["Mo", "1h", 0.5, 0.5, 0.5], ["O", "1b", 0.5, 0, 0], ["O", "1d", 0.5, 0, 0.5], ["O", "1e", 0, 0.5, 0], ["O", "1g", 0, 0.5, 0.5], ["O", "2t", 0.5, 0.5, 0.2428]], "relaxed_in": "r²SCAN+U (U = 1.4 eV on Ti and 2.7 eV on Mo)", "starting_structure": "a guess, made by putting other elements into another crystal's structure, and relaxing or resizing it with learned potentials"}, "values": {"plasma_frequency_eV": 2.17, "rms_fermi_velocity_1e5_m_per_s": 5.87, "resistivity_times_mean_free_path_1e-16_ohm_m2": 61.3, "lowest_plasma_frequency_eV": 0.09, "highest_plasma_frequency_eV": 3.75, "resistivity_times_mean_free_path_along_best_axis_1e-16_ohm_m2": 20.6, "resistivity_times_mean_free_path_along_worst_axis_1e-16_ohm_m2": null}, "ground_state": {"method": "r²SCAN+U", "program": "dft", "energy_above_hull_meV_per_atom": 11, "magnetic_order": "antiferromagnetic", "kind_of_order_is_decided_in_this_method": false}, "notes_on_the_results": {"notes": ["The plasma frequency is 3.75 eV along a, 0.29 along b and 0.09 along c, with a root mean square of 2.17. On their own k-mesh, these sums have 0.065 states per eV and atom at the Fermi level.", "The resistivity times λ is 20.6 × 10⁻¹⁶ Ω m² along a, 3300 along b and 40000 along c, with a harmonic mean of 61.3. A product of over 999 isn't given as a value, since it is only rough, and the k-mesh's noise can make it far too low.", "A plasma frequency under 0.2 eV may be mostly the k-mesh's noise.", "Its free electrons move almost only along one direction. Such a metal often opens a gap by a Peierls distortion, which needs a larger cell or less symmetry than the relaxation allows.", "The remaining notes are on the crystal's structure and ground state.", "The crystal's structure is within 0.1 Å of space group P4/mmm.", "The crystal's relaxation began in space group P4/mmm with 10 atoms in the primitive cell, and didn't keep that symmetry.", "The magnetic order is undecided, since the states that were compared may fill their orbitals differently.", "The crystal comes out as a metal with its U, which suits insulators: a U favours moments, and an order of charges or orbitals that would open a gap can be missed."]}, "run_times": {"this_property": ["r²SCAN+U single point with band energies, 5 runs (20 atoms, 400 k-points, spin-polarised): from 39 s (bands at 60 k-points) to 1.9 min (bands at 320 k-points) on 16 vCPUs (Intel Xeon), summing to 5.7 min.", "BoltzTraP2, band interpolation and Boltzmann transport, 3 runs (20 atoms, 4 bands): from 3 s (351 irreducible k-points) to 4 s (138 irreducible k-points) on 4 vCPUs (AMD EPYC), summing to 11 s.", "Together these used 92 vCPU-minutes."]}}